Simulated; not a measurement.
{"formula": "CaLa2Te4", "space_group": "I-42d", "property": "infrared spectrum", "method": {"name": "r²SCAN+rVV10, from the harmonic vibrations at Γ and the Born charges, with the response to a field in r²SCAN", "program": "dft", "known_error": "In our tests of r²SCAN on 200 measured infrared and Raman lines of 41 crystals, half of the frequencies were within 1.6% and nine in ten within 7%, soft ones worst, but no intensity was compared with a measurement."}, "notes": ["By symmetry, the optical modes are 4A1 + 5B1, seen in Raman spectra alone; 5B2 + 10E, seen in both Raman and infrared spectra; and 5A2, seen in neither.", "Only a few kinds of bond are examined in naming a mode's motion, so it may also stretch others.", "The lines are at their harmonic, transverse frequencies. Stability away from Γ wasn't calculated. Intensities are areas, averaged over directions and for a mole of the formula as it's written. A relative one has the largest as 100, and is null where symmetry forbids the line. Brackets give the direction of the field that is absorbed. Only the main shares of the kinetic energy are given.", "The values leave out spin–orbit coupling.", "The remaining notes are on the crystal's structure and ground state.", "The gap in r²SCAN+rVV10 is typically 20 to 30% too narrow, by our tests.", "With spin–orbit coupling a gap in r²SCAN+rVV10 is usually too narrow, so it needn't be nearer the real one than the gap without."], "values": {"infrared_active_lines": 15, "strongest_line_cm-1": 103, "its_intensity_km_per_mol": 422, "total_intensity_km_per_mol": 1974, "highest_polar_longitudinal_frequency_cm-1": 190, "lines": [{"frequency_cm-1": 61, "symmetry": "A2", "relative_intensity": null, "raman_active": false, "kinetic_energy": "Te 67%, La 33%"}, {"frequency_cm-1": 63, "symmetry": "E (⊥ c)", "relative_intensity": 0, "raman_active": true, "kinetic_energy": "Te 79%, La 17%"}, {"frequency_cm-1": 66, "symmetry": "E (⊥ c)", "relative_intensity": 2, "raman_active": true, "kinetic_energy": "Te 77%, La 18%"}, {"frequency_cm-1": 67, "symmetry": "B2 (∥ c)", "relative_intensity": 6, "raman_active": true, "kinetic_energy": "La 41%, Te 37%, Ca 22%", "motion": "stretches Ca–Te and La–Te"}, {"frequency_cm-1": 68, "symmetry": "B1", "relative_intensity": null, "raman_active": true, "kinetic_energy": "Ca 55%, La 39%", "motion": "stretches Ca–Te"}, {"frequency_cm-1": 68, "symmetry": "A1", "relative_intensity": null, "raman_active": true, "kinetic_energy": "La 95%", "motion": "stretches La–Te"}, {"frequency_cm-1": 78, "symmetry": "A2", "relative_intensity": null, "raman_active": false, "kinetic_energy": "Te 65%, La 35%"}, {"frequency_cm-1": 78, "symmetry": "E (⊥ c)", "relative_intensity": 0, "raman_active": true, "kinetic_energy": "Te 80%, La 16%"}, {"frequency_cm-1": 79, "symmetry": "B2 (∥ c)", "relative_intensity": 14, "raman_active": true, "kinetic_energy": "Te 87%"}, {"frequency_cm-1": 83, "symmetry": "A1", "relative_intensity": null, "raman_active": true, "kinetic_energy": "Te 100%"}, {"frequency_cm-1": 87, "symmetry": "E (⊥ c)", "relative_intensity": 36, "raman_active": true, "kinetic_energy": "La 53%, Te 44%", "motion": "stretches La–Te"}, {"frequency_cm-1": 88, "symmetry": "B1", "relative_intensity": null, "raman_active": true, "kinetic_energy": "La 42%, Ca 30%, Te 29%"}, {"frequency_cm-1": 100, "symmetry": "A2", "relative_intensity": null, "raman_active": false, "kinetic_energy": "Te 72%, La 28%"}, {"frequency_cm-1": 103, "symmetry": "B2 (∥ c)", "relative_intensity": 100, "raman_active": true, "kinetic_energy": "Te 46%, Ca 43%", "motion": "stretches Ca–Te"}, {"frequency_cm-1": 105, "symmetry": "E (⊥ c)", "relative_intensity": 60, "raman_active": true, "kinetic_energy": "Te 74%, La 26%"}, {"frequency_cm-1": 112, "symmetry": "B1", "relative_intensity": null, "raman_active": true, "kinetic_energy": "Te 83%"}, {"frequency_cm-1": 113, "symmetry": "B2 (∥ c)", "relative_intensity": 24, "raman_active": true, "kinetic_energy": "Te 52%, La 48%", "motion": "stretches La–Te"}, {"frequency_cm-1": 116, "symmetry": "E (⊥ c)", "relative_intensity": 0, "raman_active": true, "kinetic_energy": "Te 62%, La 35%"}, {"frequency_cm-1": 119, "symmetry": "B1", "relative_intensity": null, "raman_active": true, "kinetic_energy": "Te 87%"}, {"frequency_cm-1": 120, "symmetry": "A1", "relative_intensity": null, "raman_active": true, "kinetic_energy": "Te 99%"}, {"frequency_cm-1": 122, "symmetry": "A2", "relative_intensity": null, "raman_active": false, "kinetic_energy": "Te 65%, La 35%", "motion": "stretches La–Te"}, {"frequency_cm-1": 124, "symmetry": "A1", "relative_intensity": null, "raman_active": true, "kinetic_energy": "Te 96%"}, {"frequency_cm-1": 125, "symmetry": "E (⊥ c)", "relative_intensity": 70, "raman_active": true, "kinetic_energy": "La 60%, Te 37%", "motion": "stretches La–Te"}, {"frequency_cm-1": 132, "symmetry": "B1", "relative_intensity": null, "raman_active": true, "kinetic_energy": "Te 95%", "motion": "stretches La–Te"}, {"frequency_cm-1": 133, "symmetry": "E (⊥ c)", "relative_intensity": 44, "raman_active": true, "kinetic_energy": "Te 66%, La 33%", "motion": "stretches La–Te"}, {"frequency_cm-1": 135, "symmetry": "A2", "relative_intensity": null, "raman_active": false, "kinetic_energy": "La 69%, Te 31%", "motion": "stretches La–Te"}, {"frequency_cm-1": 139, "symmetry": "B2 (∥ c)", "relative_intensity": 15, "raman_active": true, "kinetic_energy": "La 66%, Ca 18%, Te 16%", "motion": "stretches La–Te"}, {"frequency_cm-1": 163, "symmetry": "E (⊥ c)", "relative_intensity": 71, "raman_active": true, "kinetic_energy": "Ca 83%", "motion": "stretches Ca–Te"}, {"frequency_cm-1": 169, "symmetry": "E (⊥ c)", "relative_intensity": 23, "raman_active": true, "kinetic_energy": "Ca 88%", "motion": "stretches Ca–Te"}]}, "structure": {"cell": {"a": 9.598, "c": 9.735}, "sites": [["Ca", "4a", 0, 0, 0], ["La", "8d", 0.3739, 0.25, 0.125], ["Te", "16e", 0.0738, 0.1798, 0.3021]], "relaxed_in": "r²SCAN+rVV10", "starting_structure": "a calculated one from the Materials Project"}, "ground_state": {"method": "r²SCAN+rVV10", "program": "dft", "energy_above_hull_meV_per_atom": 19, "magnetic_order": "none"}, "notes_on_the_results": {"notes": ["The Born charges, as means over directions and each element's atoms, are 2.71 for Ca, 4.14 for La and −2.75 for Te."]}, "run_times": {"this_property": ["r²SCAN+rVV10 finite-difference Γ-point phonons with their ground state (14 atoms, 32 k-points): 75 s on 16 vCPUs (AMD EPYC).", "r²SCAN DFPT permittivity and Born charges with their ground state (14 atoms, 32 k-points, further k-points of its own for the field's response): 73 s on 4 vCPUs (Intel Xeon Platinum 8488C).", "Together these used 25 vCPU-minutes."]}}